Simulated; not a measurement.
{"formula": "La3In", "space_group": "I4/mmm", "property": "relaxed structure and formation energy", "method": {"name": "r²SCAN", "program": "dft", "known_error": "On alloys and other crystals with few anions or none in our tests, it missed measured formation enthalpies by 0.05 eV per atom and volumes by 1.5% on average. Its competing phases and elements may have used any of our builds. Put on one zero, their energies agreed within 0.13 meV per atom in nine of ten, but about one magnetic run in fifty ended in another state."}, "notes": ["A learned potential took the relaxation's first steps, and DFT finished it. No distortion of lower symmetry was looked for, except any that an order of spins or orbitals brings, so the crystal may be unstable against one.", "The hull is built from a list of measured and predicted phases of these elements, in the same method. Most of those were relaxed by a learned potential and then loosely by DFT, which in a few left the potential's cell as it was.", "The states at the Fermi level are averaged over about 0.1 eV.", "A label such as La1 counts that element's sites, in the structure's order.", "The formation energy is relative to double hcp La and tetragonal In."], "caution": "Some of these results are doubtful; see the notes after them.", "values": {"formation_energy_eV_per_atom": -0.367, "energy_above_hull_meV_per_atom": 25, "cohesive_energy_eV_per_atom": 3.91, "band_gap_eV": 0.0, "states_at_fermi_level_per_eV_per_atom": 1.29, "unenhanced_sommerfeld_coefficient_mJ_per_K2_per_mol_of_atoms": 3.04, "density_g_per_cm3": 6.78, "volume_Å3_per_atom": 32.52, "magnetic_order": "ferromagnetic", "kind_of_order_is_decided_in_this_method": false, "net_moment_μB_per_formula_unit": 0.7, "dimensions_of_bonding": 3, "is_polar": false, "nearest_neighbours_Å": {"La–In": 3.53, "La–La": 3.53}, "neighbours": {"La1": "4 In at 3.53 Å and 8 La at 3.61 Å [cuboctahedron]", "La2": "8 La (4 at 3.53 and 4 at 3.61 Å) and 4 In at 3.61 Å [cuboctahedron]", "In": "12 La (4 at 3.53 and 8 at 3.61 Å) [cuboctahedron]"}, "lowest_mixture_of_other_formulas": [{"formula": "La7In3", "space_group": "Immm", "share_of_atoms": 0.833, "formation_energy_eV_per_atom": -0.444, "structure_is_from": "Alexandria"}, {"formula": "La", "share_of_atoms": 0.167}], "energy_above_that_mixture_meV_per_atom": 3}, "measured": ["Measured on La3In (Pm-3m): band gap 0 eV (a metal, no gap).", "Measured on La3In (Pm-3m): volume 32.88 Å³/atom (diffraction)."], "structure": {"cell": {"a": 4.992, "c": 10.44}, "sites": [["La", "2a", 0, 0, 0], ["La", "4d", 0, 0.5, 0.25], ["In", "2b", 0, 0, 0.5]], "relaxed_in": "r²SCAN", "before_relaxation": {"source": "a calculated one from the Alexandria database", "space_group": "I4/mmm", "cell": {"a": 4.988, "c": 10.384}, "sites": [["La", "2a", 0, 0, 0], ["La", "4d", 0, 0.5, 0.25], ["In", "2b", 0, 0, 0.5]]}}, "notes_on_the_results": {"notes": ["The crystal lies 25 meV per atom above another structure of this formula, one built by analogy with a form of Pr₃In, in space group P6_3/mmc. That structure has a formation energy of −0.392 eV per atom and 32.8 Å³ per atom, and is listed with 8 atoms in its primitive cell. On its own mesh of k-points, that structure's gap is zero in r²SCAN.", "Another structure of this formula, a measured one (COD 1538828) in space group Pm-3m, lies 19 meV per atom below the crystal.", "The relaxed crystal is itself among the listed phases, one built by analogy with a form of La₃Tl.", "The magnetic order is undecided, since the lowest states are too close to rank with confidence. DFT often gives a metal weak moments that the real one lacks, so this one's may not be real."]}, "run_times": {"relaxation_and_ground_state": ["The learned potential PET-MAD, first guess at the structure, which DFT may not use (4 atoms): 9 s on 4 vCPUs (AMD EPYC).", "r²SCAN single point, 12 runs: from 6 s (4 atoms, 245 k-points, light settings) to 26 s (8 atoms, 128 k-points, spin-polarised, light settings) on 4 vCPUs (Intel Xeon), summing to 3.2 min.", "r²SCAN relaxation (4 atoms, 288 k-points, spin-polarised, 5 steps): 27 s on 4 vCPUs (Intel Xeon).", "r²SCAN relaxation, 2 runs (4 atoms, 1,600 k-points): 14 s (5 steps) and 28 s (spin-polarised, 4 steps) on 16 vCPUs (Intel Xeon).", "r²SCAN single point with band energies (4 atoms, 1,600 k-points, bands at 153 k-points, spin-polarised): 11 s on 16 vCPUs (Intel Xeon).", "Together these used 29 vCPU-minutes."]}}